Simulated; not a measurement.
{"formula": "CuMn3Cl8", "space_group": "C2/m", "property": "electric field gradients and quadrupole couplings", "method": {"name": "r²SCAN+U+rVV10 (U = 1.7 eV on Mn)", "program": "dft", "known_error": "In our tests on 74 crystals, none a known magnet or with a U, 83 quadrupole couplings lay typically 10% from the measured ones, but small ones can be far off, and in four salts with nearly degenerate d orbitals Fe's Mössbauer splittings were mostly 1.6 to 3 times too large."}, "notes": ["The gradients are for atoms at rest. Vzz is the tensor's principal value of largest size. A coupling is the size of eQVzz/h, for the isotope's tabulated quadrupole moment Q (Stone, IAEA, INDC(NDS)-0833, 2021). A site's number counts its element's sites in the structure's order.", "The gradients are those of the magnetic state, whose order, uneven filling of the orbitals or slight distortion can give a site a gradient or an asymmetry that the structure's symmetry forbids. Where it makes a site's atoms differ, the largest is given. An NQR line leaves out the hyperfine field of that order, which would split it.", "The remaining notes are on the crystal's structure and ground state.", "r²SCAN binds monovalent Cu in halides too weakly against divalent Cu and the metal, by 0.3 to 0.5 eV for each Cu atom in our tests against measurement. So it makes the real CuCl, CuBr and CuI unstable, and halides with less Cu too stable.", "r²SCAN+U+rVV10 can choose the wrong magnetic order, or give one to a crystal that really has none."], "caution": "Some of these results are doubtful; see the notes after them.", "structure": {"cell": {"a": 12.458, "b": 7.373, "c": 7.222, "beta": 126.66}, "sites": [["Cu", "2a", 0, 0, 0], ["Mn", "2b", 0, 0.5, 0], ["Mn", "4e", 0.25, 0.25, 0], ["Cl", "4i", 0.2288, 0, 0.2291], ["Cl", "4i", 0.247, 0, 0.7579], ["Cl", "8j", 0.0003, 0.2511, 0.7592]], "relaxed_in": "r²SCAN+U+rVV10 (U = 1.7 eV on Mn)", "starting_structure": "a calculated one from the Alexandria database"}, "values": {"sites": {"Cu": {"Vzz_1e21_V_per_m2": 19.3, "asymmetry": 0.06, "Vzz_axis": "towards a neighbouring Cl", "isotope": "63Cu", "quadrupole_coupling_size_MHz": 103, "highest_NQR_line_MHz": 51.5}, "Mn1": {"Vzz_1e21_V_per_m2": 0.67, "asymmetry": 0.42, "isotope": "55Mn", "quadrupole_coupling_size_MHz": 5.32, "highest_NQR_line_MHz": 1.55}, "Mn2": {"Vzz_1e21_V_per_m2": 2.56, "asymmetry": 0.54, "isotope": "55Mn", "quadrupole_coupling_size_MHz": 20.4, "highest_NQR_line_MHz": 5.83}, "Cl1": {"Vzz_1e21_V_per_m2": 9.47, "asymmetry": 0.19, "isotope": "35Cl", "quadrupole_coupling_size_MHz": 18.7, "highest_NQR_line_MHz": 9.41}, "Cl2": {"Vzz_1e21_V_per_m2": -1.61, "asymmetry": 0.69, "isotope": "35Cl", "quadrupole_coupling_size_MHz": 3.18, "highest_NQR_line_MHz": 1.71}, "Cl3": {"Vzz_1e21_V_per_m2": -2.41, "asymmetry": 0.89, "isotope": "35Cl", "quadrupole_coupling_size_MHz": 4.75, "highest_NQR_line_MHz": 2.67}}}, "ground_state": {"method": "r²SCAN+U+rVV10", "program": "dft", "energy_above_hull_meV_per_atom": 22, "magnetic_order": "antiferromagnetic"}, "notes_on_the_results": {"notes": ["By Löwdin's projections, Cu's d orbitals hold 9.41 electrons, and dxy + dx²−y² − (dxz + dyz)/2 − dz² is +0.56, with z along the axis of Vzz. These counts move charge from anions to cations, so they compare only between sites with like neighbours, and to about 0.03 electron. A positive imbalance makes Vzz more positive, but uneven p orbitals, which aren't counted, often outweigh it.", "Where the asymmetry is near 1, Vzz's sign and axis say little.", "The remaining notes are on the crystal's structure and ground state.", "The electrons with a U may settle in several states, and this is the lowest that a search found in this cell.", "The crystal has moments on Cu, which has no U, and in our tests on such compounds the gap in r²SCAN+U+rVV10 was typically a third of HSE06's."]}, "run_times": {"this_property": ["r²SCAN+U+rVV10 single point with electric field gradients (24 atoms, 72 k-points, spin-polarised): 69 s on 16 vCPUs (Intel Xeon).", "r²SCAN+U+rVV10 single point (24 atoms, 72 k-points, spin-polarised): 58 s on 16 vCPUs (Intel Xeon).", "Together these used 34 vCPU-minutes."]}}